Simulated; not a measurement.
{"formula": "NdAlO3", "space_group": "Pm-3m", "property": "electric field gradients and quadrupole couplings", "method": {"name": "r²SCAN", "program": "our DFT code", "known_error": "In our tests on 74 crystals, 83 quadrupole couplings of various elements lay typically 10% from the measured ones, and within 25% four times in five, though small ones can be far off."}, "notes": ["The gradients are for atoms at rest. Vzz is the tensor's principal value of largest size. A coupling is the size of eQVzz/h, for the isotope's tabulated quadrupole moment Q (Stone, IAEA, INDC(NDS)-0833, 2021).", "Any hyperfine field from the 4f moments of Nd is left out.", "The remaining notes are on the crystal's structure and ground state.", "A real form can lie above another if it is made at high pressure or temperature. DFT can also misrank two forms, as r²SCAN puts rutile above anatase, and hcp Co above bcc.", "Nd is calculated as trivalent, with its 4f electrons held in the core, so their moment and levels are left out. Its PAW file is pslibrary's, regenerated with an added f projector that was set by agreement with VASP.", "The gap in r²SCAN is usually too narrow, but the 4f levels that are left out, above all Pr's and Tb's, can really lie inside a wide gap, and make the real one narrower still."], "structure": {"cell": {"a": 3.746}, "sites": [["Nd", "1a", 0, 0, 0], ["Al", "1b", 0.5, 0.5, 0.5], ["O", "3c", 0, 0.5, 0.5]], "relaxed_in": "r²SCAN", "starting_structure": "a calculated one from the Materials Project"}, "values": {"sites": {"Nd": {"Vzz_1e21_V_per_m2": 0.0}, "Al": {"Vzz_1e21_V_per_m2": 0.0}, "O": {"Vzz_1e21_V_per_m2": 1.01, "asymmetry": 0.0, "Vzz_axis": "along ⟨100⟩ (towards a neighbouring Al)", "isotope": "17O", "quadrupole_coupling_size_MHz": 0.627, "highest_NQR_line_MHz": 0.188}}}, "ground_state": {"method": "r²SCAN", "program": "our DFT code", "energy_above_hull_meV_per_atom": 21, "magnetic_order_without_4f_moments": "none"}, "notes_on_the_results": {"notes": ["Among the atoms of O, Vzz lies along 3 different directions.", "By Löwdin's projections, O's p orbital along the axis of Vzz holds 1.69 electrons, and the two across it 1.71 each on average. These counts move charge from anions to cations, so they compare only between sites with like neighbours, and to about 0.03 electron. In our tests an imbalance of under 0.2 electron followed the gradient poorly.", "The remaining notes are on the crystal's structure and ground state.", "The crystal lies 21 meV per atom above another structure of this formula, one from the Materials Project in space group R-3c."]}, "run_times": {"this_property": ["Our DFT code, r²SCAN single point with electric field gradients (5 atoms, 686 k-points): 3 s on 4 vCPUs (AMD EPYC).", "Our DFT code, r²SCAN single point (5 atoms, 686 k-points): 3 s on 4 vCPUs (AMD EPYC).", "Together these used 24 vCPU-seconds."]}}